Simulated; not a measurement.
{"formula": "KUO3Br", "space_group": "Cmcm", "property": "refractive index and optical absorption", "method": {"name": "r²SCAN by independent particles, moved to HSE06's gap, without excitons, local fields, phonons or spin–orbit coupling", "program": "dft", "known_error": "In our tests on 54 crystals with direct gaps over 1.2 eV, it missed the refractive index measured below the gap by 3% on average, while Abbe numbers were about a quarter too high, and absorption near the edge was often only half the measured."}, "notes": ["The onsets share the error of HSE06's gap.", "Coordinates of k are in the reciprocal axes of the conventional cell.", "The remaining notes are on the crystal's structure and ground state.", "Where empty 5f levels set the gap, that in r²SCAN can be far narrower than a hybrid functional's, and we haven't tested it against measurement.", "With spin–orbit coupling a gap in r²SCAN is usually too narrow, so it needn't be nearer the real one than the gap without."], "caution": "Some of these results are doubtful; see the notes after them.", "values": {"refractive_index_at_long_wavelengths": 1.84, "electronic_permittivity": 3.4, "refractive_index_at_589_nm": 1.9, "refractive_index_at_589_nm_by_polarisation": {"along a": 1.86, "along b": 1.87, "along c": 1.97}, "birefringence_at_long_wavelengths": 0.081, "birefringence_at_589_nm": 0.112, "abbe_number": 20, "onset_of_direct_absorption_at_1_per_μm_eV": 3.75, "onset_above_band_gap_eV": 0.11, "onset_of_direct_absorption_at_10_per_μm_eV": 4.03, "direct_absorption_at_589_nm_per_μm": 0, "efficiency_of_an_ideal_solar_cell_0.5_μm_thick_by_direct_absorption_percent": 0.4}, "structure": {"cell": {"a": 6.942, "b": 17.981, "c": 4.147}, "sites": [["K", "4c", 0, 0.134, 0.25], ["U", "4c", 0, 0.4149, 0.25], ["O", "4c", 0, 0.5417, 0.25], ["O", "8g", 0.2383, 0.9102, 0.25], ["Br", "4c", 0, 0.7143, 0.25]], "relaxed_in": "r²SCAN", "starting_structure": "a calculated one, made by putting other elements into a structure from the Materials Project or the Crystallography Open Database and relaxing it with the learned potential PET-OMat"}, "ground_state": {"method": "r²SCAN", "program": "dft", "energy_above_hull_meV_per_atom": 0, "magnetic_order": "none"}, "notes_on_the_results": {"notes": ["Every transition is moved up by 1.61 eV, which makes the least direct gap 3.63 eV, as in HSE06. That is also its band gap.", "The transition across r²SCAN's least direct gap, at the zone-boundary point k = (0, 1, 0), is forbidden or nearly so: its Kane energy 2|p|²/m is under 0.01 eV. No transition at that point up to 3.0 eV higher has a mean Kane energy of 1 eV.", "Some polarisation reaches 1 per μm at 3.72 eV, and at 5.20 eV all of them do, a spread of 1.48 eV. By axis, it is first reached at 5.20 eV along a, 3.94 eV along b and 3.72 eV along c.", "Up to 11 eV, the mean ε₂, smoothed by 0.1 eV, has 5 peaks, of which the lowest in energy and the most prominent are 2.9 at 4.3 eV, 1.5 at 7.1 eV, 3.4 at 8.7 eV and 2.5 at 9.6 eV.", "With an empty 5f shell, the real absorption can begin far under HSE06's gap. UO₃'s begins about 1 eV under it (Wei et al., Chem. Sci. 16, 6744, 2025), and uranyl salts absorb from 2.5 eV (Skrodzki et al., Sci. Rep. 8, 11629, 2018), though our HSE06 gives UO₂F₂ a gap of 5.0 eV. If p, d or f levels of uranium form a band edge, spin–orbit coupling mixes them, which can brighten a weak or forbidden transition, though not one that parity forbids, and can shrink the spread between polarisations. r²SCAN misplaces the f levels of uranium, so the transitions from or to them are unreliable.", "Spin–orbit coupling, which is left out, narrows the least direct gap by 0.54 eV, and may move the onsets by as much. A solar cell's efficiency could be far from this one.", "A uranyl group also absorbs light from about 2.5 eV (Skrodzki et al., 2018, Sci. Rep. 8, 11629), by an excitation within the group, which a band gap leaves out.", "The remaining notes are on the crystal's structure and ground state.", "The crystal's relaxation moved far from the starting structure.", "The crystal's relaxation began in space group P2_1/m with 12 atoms in the primitive cell, and ended within 0.03 Å of the higher symmetry of space group Cmcm."]}, "run_times": {"this_property": ["HSE06 single point with band energies (12 atoms, 50 k-points, bands at 7 k-points): 82 s on 16 vCPUs (AMD EPYC).", "r²SCAN single point with independent-particle optics (12 atoms, 60 k-points, 122 bands, k·p interpolation between the k-points): 1.7 min on 4 vCPUs (Intel Xeon).", "r²SCAN single point with independent-particle optics (12 atoms, 60 k-points, 1 k-point for the optics, 45 empty bands): 34 s on 4 vCPUs (Intel Xeon).", "Together these used 31 vCPU-minutes."]}}